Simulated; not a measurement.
{"material": "WGe₂ on 4H-SiC(000-1)", "family": "contacts to silicon carbide", "design": {"semiconductor": "4H-SiC", "face": "(000-1)", "contact": "WGe2"}, "name": "WGe₂ on 4H-SiC(000-1)", "semiconductor": "4H-SiC", "semiconductor_face": "(000-1)", "contact": "WGe2", "contact_structure": "MoSi₂ type", "contact_space_group": "I4/mmm", "spin": "none, so any magnetic order is left out", "terminating_element": null, "segregated_element": null, "method": "Periodic cells of alternating semiconductor and contact, each with two interfaces and its own orientation of the contact, which takes the strain. The learned potential PET-MAD chose each cell's endings and arrangement. Our DFT code then relaxed all but the semiconductor's middle in r²SCAN (PAW, 480 eV). A barrier joins r²SCAN's Fermi level to the bulk's HSE06 band edges through the electrostatic potential in that middle, with spin–orbit coupling in the valence edge. It is the named face's, and the interface energy is the mean of that face's and the opposite one's. The interface energy is against the bulk semiconductor and the strained contact, whose strain energy is the learned potential's, at the chemical potentials given, which are in the middle of any range that is left free, and against the pure element for any added atoms. That with no reservoir has each cell at the potentials that favour it least, of those that the two crystals allow. A relaxation has settled once its forces are under 0.12 eV/Å and the next step promises under 0.03 eV, or once they are under 0.35 eV/Å and two steps have gained under 0.03 eV.", "check_against_measurements": {"summary": "This method failed its comparison with measurements on such contacts. Against 8 published barriers of cleanly laid or reacted contacts on bare 6H-SiC, it was 0.39 eV off (root mean square), and 0.18 eV too high on average. Seven more, on oxygen-covered 3C-SiC, were 0.71 eV too low. Over all 15, the difference between two contacts was 0.51 eV off, which is worse than the 0.41 eV of predicting none, and had the right sign in only 12 of 23 pairs that differ by 0.2 eV or more. Most compounds, and interface energies, are unchecked. The calculated gaps are 0.11 to 0.14 eV under the measured ones in Hara's thesis (Kyoto University). So these values are this method's, and aren't known to be a real contact's.", "properties": {}}, "notes": ["on this polar face the barrier is rough, as the potential's slope in the semiconductor's middle is followed in a straight line to the face", "every interface is clean and at 0 K; the search lets the outer 3 to 4 Å of each crystal mix, which for a reactive metal can take up most or all of the contact, as that may be only 11 Å thick", "the search is short and can miss the lowest arrangement, and the barriers have no image lowering or band bending", "the k-mesh is shifted to leave out the zone's centre, so states at a band's very edge aren't sampled; a negative barrier means that the Fermi level lies in the band, and its size is rough", "VASP supplied the band edges' small steps from the k-mesh to the true extrema, and the spin–orbit shift", "the search could add or remove outer atoms, so the element that meets the contact needn't be the one that usually ends this face"], "electron_barrier_eV": 1.82, "hole_barrier_eV": 1.31, "hse06_band_gap_eV": 3.14, "interface_energy_J_per_m2": 2.04, "interface_energy_with_no_reservoir_J_per_m2": 2.04, "values_are": "means over the cells", "cells_without_a_result": 0, "barrier_standard_error_eV": 0.19, "barrier_standard_error_is": "from the 0.27 eV by which such a contact's cells usually scatter", "chemical_potentials_against_the_elements_eV": {"Si": -0.36, "C": -0.36, "W": 0.13, "Ge": 0.13}, "cells": [{"contact_face": "(110)", "contact_strains_percent": [-0.0, -0.5], "area_angstrom2": 57.4, "formula": "C63Ge36Si63W14", "electron_barrier_eV": 1.89, "hole_barrier_eV": 1.25, "interface_energy_J_per_m2": 1.95, "rough_electron_barrier_at_the_opposite_face_eV": 1.3, "k_mesh": [4, 4, 1], "largest_force_eV_per_angstrom": 0.108, "relaxation_settled": true, "thickest_mixed_layer_angstrom": 0.0, "contact_atoms": 50, "contact_atoms_over_3.6_angstrom_from_the_semiconductors": 36, "structure_from_the_learned_potential": {"lattice_angstrom": [[6.152, 5.327, 0.0], [-7.689, 2.664, 0.0], [2.997, 2.508, 37.083]], "species": ["Ge", "W", "Ge", "Ge", "Ge", "Ge", "Ge", "W", "W", "W", "Ge", "Ge", "Ge", "Ge", "Ge", "Ge", "Si", "Si", "Si", "Si", "Si", "Si", "Si", "C", "C", "C", "C", "C", "C", "C", "Si", "Si", "Si", "Si", "Si", "Si", "Si", "C", "C", "C", "C", "C", "C", "C", "Si", "Si", "Si", "Si", "Si", "Si", "Si", "C", "C", "C", "C", "C", "C", "C", "Si", "Si", "Si", "Si", "Si", "Si", "Si", "C", "C", "C", "C", "C", "C", "C", "Si", "Si", "Si", "Si", "Si", "Si", "Si", "C", "C", "C", "C", "C", "C", "C", "Si", "Si", "Si", "Si", "Si", "Si", "Si", "C", "C", "C", "C", "C", "C", "C", "Si", "Si", "Si", "Si", "Si", "Si", "Si", "C", "C", "C", "C", "C", "C", "C", "Si", "Si", "Si", "Si", "Si", "Si", "Si", "C", "C", "C", "C", "C", "C", "C", "Si", "Si", "Si", "Si", "Si", "Si", "Si", "C", "C", "C", "C", "C", "C", "C", "Ge", "Ge", "Ge", "Ge", "Ge", "Ge", "W", "W", "Ge", "Ge", "W", "W", "Ge", "Ge", "Ge", "Ge", "Ge", "Ge", "Ge", "Ge", "Ge", "Ge", "W", "W", "W", "Ge", "Ge", "Ge", "Ge", "Ge", "Ge", "W", "W", "W"], "cartesian_positions_angstrom": [[-2.524, 1.956, -15.294], [-2.974, 4.646, -15.339], [-0.434, 3.681, -15.291], [4.18, 4.58, -15.255], [-0.914, 6.38, -15.24], [-5.088, 2.826, -14.926], [2.203, 2.837, -15.011], [0.093, 1.024, -15.25], [1.614, 5.468, -15.202], [-1.514, 2.774, -13.113], [0.146, 4.94, -12.828], [-2.673, 5.049, -12.794], [-0.465, 0.349, -12.794], [3.066, 5.8, -12.823], [1.067, 2.513, -12.728], [-4.119, 2.827, -12.633], [-1.54, 2.686, -10.536], [-3.058, 5.32, -10.404], [-0.022, 0.014, -10.396], [0.039, 5.321, -10.378], [3.057, 5.35, -10.391], [1.526, 2.642, -10.352], [-4.602, 2.678, -10.305], [-1.519, 6.221, -9.808], [3.079, 3.552, -9.827], [-1.552, 0.903, -9.784], [-6.163, 3.537, -9.759], [-3.06, 3.566, -9.74], [-0.001, 3.549, -9.762], [1.536, 6.222, -9.735], [-1.532, 6.217, -7.883], [-1.543, 0.897, -7.886], [3.079, 3.552, -7.888], [-3.066, 3.556, -7.862], [-0.004, 3.552, -7.872], [-6.159, 3.551, -7.856], [1.541, 6.215, -7.846], [4.615, 4.441, -7.275], [-4.615, 4.443, -7.262], [-1.533, 4.449, -7.252], [-0.002, 7.103, -7.249], [-0.007, 1.777, -7.255], [1.542, 4.434, -7.258], [-3.074, 1.779, -7.247], [-0.003, 1.777, -5.353], [1.54, 4.437, -5.352], [-4.613, 4.443, -5.354], [4.613, 4.44, -5.361], [-3.074, 1.778, -5.349], [-1.537, 4.445, -5.352], [-0.002, 7.105, -5.347], [-6.152, 3.555, -4.725], [3.077, 3.553, -4.726], [-3.075, 3.554, -4.724], [-1.54, 6.218, -4.724], [-1.538, 0.886, -4.725], [-0.001, 3.553, -4.724], [1.538, 6.215, -4.725], [-6.152, 3.552, -2.832], [3.076, 3.552, -2.832], [-3.076, 3.552, -2.832], [-1.538, 6.215, -2.832], [-1.538, 0.888, -2.832], [0.0, 3.552, -2.832], [1.538, 6.215, -2.832], [-4.614, 2.664, -2.209], [-3.076, 5.327, -2.209], [-1.538, 2.664, -2.209], [0.0, 5.327, -2.209], [0.0, 0.0, -2.209], [1.538, 2.664, -2.209], [3.076, 5.327, -2.209], [-4.614, 2.664, -0.315], [-3.076, 5.327, -0.315], [-1.538, 2.664, -0.315], [0.0, 5.327, -0.315], [0.0, 0.0, -0.315], [1.538, 2.664, -0.315], [3.076, 5.327, -0.315], [-6.152, 3.552, 0.315], [3.076, 3.552, 0.315], [-3.076, 3.552, 0.315], [-1.538, 6.215, 0.315], [-1.538, 0.888, 0.315], [0.0, 3.552, 0.315], [1.538, 6.215, 0.315], [-6.152, 3.552, 2.203], [3.076, 3.552, 2.203], [-3.076, 3.552, 2.203], [-1.538, 6.215, 2.203], [-1.538, 0.888, 2.203], [0.0, 3.552, 2.203], [1.538, 6.215, 2.203], [0.0, 1.776, 2.826], [1.538, 4.44, 2.826], [-4.614, 4.44, 2.826], [4.614, 4.44, 2.826], [-3.076, 1.776, 2.826], [-1.538, 4.44, 2.826], [0.0, 7.103, 2.826], [0.0, 1.776, 4.724], [1.535, 4.44, 4.724], [-4.612, 4.439, 4.722], [4.614, 4.441, 4.722], [-3.075, 1.774, 4.723], [-1.539, 4.438, 4.724], [0.001, 7.101, 4.722], [-6.149, 3.549, 5.35], [3.075, 3.553, 5.346], [-3.076, 3.547, 5.356], [-1.538, 6.214, 5.352], [-1.538, 0.89, 5.357], [-0.004, 3.551, 5.358], [1.538, 6.215, 5.355], [-6.15, 3.546, 7.239], [3.075, 3.551, 7.234], [1.54, 6.214, 7.247], [-1.538, 6.211, 7.243], [-1.539, 0.893, 7.249], [-3.078, 3.544, 7.249], [-0.006, 3.552, 7.254], [1.538, 2.659, 7.846], [3.078, 5.325, 7.863], [-3.08, 5.319, 7.851], [-1.538, 7.989, 7.856], [-4.615, 2.658, 7.886], [0.005, 5.332, 7.879], [-1.544, 2.667, 7.898], [1.56, 2.66, 9.74], [3.09, 5.303, 9.766], [-1.537, 7.99, 9.752], [-4.622, 2.654, 9.795], [-3.101, 5.324, 9.748], [0.006, 5.33, 9.786], [-1.541, 2.664, 9.822], [-6.173, 3.543, 10.363], [-1.519, 0.885, 10.372], [-1.545, 6.203, 10.335], [1.553, 6.209, 10.407], [-3.091, 3.553, 10.414], [3.076, 3.542, 10.394], [0.01, 3.552, 10.351], [-6.062, 3.819, 12.395], [-1.64, 0.616, 12.399], [-2.011, 6.255, 12.268], [1.941, 5.951, 12.397], [-3.493, 3.836, 12.402], [0.488, 3.547, 12.285], [3.08, 3.561, 12.635], [0.005, 0.891, 14.794], [-0.572, 3.564, 14.52], [-0.962, 6.203, 14.493], [1.548, 5.383, 14.903], [-3.079, 4.397, 14.905], [-5.144, 2.653, 14.895], [-2.547, 1.792, 14.871], [2.043, 2.703, 14.865], [4.128, 4.403, 14.862], [5.167, 5.333, 17.157], [0.501, 4.458, 17.107], [-4.062, 3.585, 17.19], [0.991, 1.771, 17.167], [2.548, 6.193, 17.172], [-2.026, 5.32, 17.116], [3.082, 3.561, 17.172], [-1.52, 2.645, 17.184], [-0.007, 7.132, 17.216], [-2.522, 1.789, 19.493], [-1.033, 6.225, 19.548], [2.083, 2.693, 19.52], [-0.539, 3.545, 19.504], [-5.144, 2.652, 19.491], [4.124, 4.427, 19.565], [1.543, 5.318, 19.494], [-3.058, 4.433, 19.487], [-0.012, 0.915, 19.499]]}, "structure_relaxed_in_r2scan": {"lattice_angstrom": [[6.152, 5.327, 0.0], [-7.689, 2.664, 0.0], [3.036, 2.543, 37.024]], "species": ["Ge", "W", "Ge", "Ge", "Ge", "Ge", "Ge", "W", "W", "W", "Ge", "Ge", "Ge", "Ge", "Ge", "Ge", "Si", "Si", "Si", "Si", "Si", "Si", "Si", "C", "C", "C", "C", "C", "C", "C", "Si", "Si", "Si", "Si", "Si", "Si", "Si", "C", "C", "C", "C", "C", "C", "C", "Si", "Si", "Si", "Si", "Si", "Si", "Si", "C", "C", "C", "C", "C", "C", "C", "Si", "Si", "Si", "Si", "Si", "Si", "Si", "C", "C", "C", "C", "C", "C", "C", "Si", "Si", "Si", "Si", "Si", "Si", "Si", "C", "C", "C", "C", "C", "C", "C", "Si", "Si", "Si", "Si", "Si", "Si", "Si", "C", "C", "C", "C", "C", "C", "C", "Si", "Si", "Si", "Si", "Si", "Si", "Si", "C", "C", "C", "C", "C", "C", "C", "Si", "Si", "Si", "Si", "Si", "Si", "Si", "C", "C", "C", "C", "C", "C", "C", "Si", "Si", "Si", "Si", "Si", "Si", "Si", "C", "C", "C", "C", "C", "C", "C", "Ge", "Ge", "Ge", "Ge", "Ge", "Ge", "W", "W", "Ge", "Ge", "W", "W", "Ge", "Ge", "Ge", "Ge", "Ge", "Ge", "Ge", "Ge", "Ge", "Ge", "W", "W", "W", "Ge", "Ge", "Ge", "Ge", "Ge", "Ge", "W", "W", "W"], "cartesian_positions_angstrom": [[-2.554, 1.924, -15.275], [-3.018, 4.591, -15.31], [-0.477, 3.656, -15.27], [4.145, 4.523, -15.207], [-0.93, 6.38, -15.219], [-5.098, 2.784, -14.892], [2.165, 2.805, -15.006], [0.098, 1.0, -15.171], [1.599, 5.432, -15.133], [-1.531, 2.738, -13.111], [0.092, 4.918, -12.829], [-2.64, 5.147, -12.784], [-0.444, 0.219, -12.77], [3.072, 5.85, -12.829], [0.996, 2.378, -12.728], [-4.107, 3.011, -12.631], [-1.536, 2.684, -10.522], [-3.058, 5.316, -10.392], [-0.014, 0.008, -10.375], [0.049, 5.32, -10.395], [3.06, 5.357, -10.411], [1.527, 2.635, -10.356], [-4.595, 2.696, -10.308], [-1.515, 6.214, -9.801], [3.076, 3.554, -9.835], [-1.549, 0.901, -9.777], [-6.16, 3.54, -9.74], [-3.05, 3.568, -9.724], [0.006, 3.549, -9.764], [1.542, 6.235, -9.743], [-1.528, 6.216, -7.882], [-1.544, 0.898, -7.888], [3.078, 3.554, -7.893], [-3.062, 3.558, -7.859], [-0.0, 3.552, -7.878], [-6.155, 3.55, -7.848], [1.541, 6.222, -7.855], [4.616, 4.441, -7.273], [-4.612, 4.446, -7.253], [-1.527, 4.448, -7.245], [0.0, 7.103, -7.241], [-0.004, 1.778, -7.249], [1.544, 4.439, -7.258], [-3.073, 1.781, -7.242], [-0.002, 1.778, -5.352], [1.542, 4.44, -5.356], [-4.613, 4.445, -5.353], [4.615, 4.44, -5.362], [-3.073, 1.778, -5.35], [-1.533, 4.444, -5.35], [-0.0, 7.104, -5.346], [-6.151, 3.554, -4.725], [3.078, 3.555, -4.726], [-3.074, 3.555, -4.725], [-1.539, 6.218, -4.723], [-1.537, 0.887, -4.725], [0.003, 3.553, -4.724], [1.539, 6.215, -4.724], [-6.152, 3.552, -2.832], [3.076, 3.552, -2.832], [-3.076, 3.552, -2.832], [-1.538, 6.215, -2.832], [-1.538, 0.888, -2.832], [0.0, 3.552, -2.832], [1.538, 6.215, -2.832], [-4.614, 2.664, -2.209], [-3.076, 5.327, -2.209], [-1.538, 2.664, -2.209], [0.0, 5.327, -2.209], [0.0, 0.0, -2.209], [1.538, 2.664, -2.209], [3.076, 5.327, -2.209], [-4.614, 2.664, -0.315], [-3.076, 5.327, -0.315], [-1.538, 2.664, -0.315], [0.0, 5.327, -0.315], [0.0, 0.0, -0.315], [1.538, 2.664, -0.315], [3.076, 5.327, -0.315], [-6.152, 3.552, 0.315], [3.076, 3.552, 0.315], [-3.076, 3.552, 0.315], [-1.538, 6.215, 0.315], [-1.538, 0.888, 0.315], [0.0, 3.552, 0.315], [1.538, 6.215, 0.315], [-6.152, 3.552, 2.203], [3.076, 3.552, 2.203], [-3.076, 3.552, 2.203], [-1.538, 6.215, 2.203], [-1.538, 0.888, 2.203], [0.0, 3.552, 2.203], [1.538, 6.215, 2.203], [0.0, 1.776, 2.826], [1.538, 4.44, 2.826], [-4.614, 4.44, 2.826], [4.614, 4.44, 2.826], [-3.076, 1.776, 2.826], [-1.538, 4.44, 2.826], [0.0, 7.103, 2.826], [-0.0, 1.778, 4.726], [1.535, 4.44, 4.725], [-4.613, 4.438, 4.724], [4.615, 4.442, 4.724], [-3.075, 1.775, 4.723], [-1.54, 4.439, 4.725], [0.0, 7.102, 4.722], [-6.151, 3.549, 5.351], [3.075, 3.554, 5.346], [-3.077, 3.547, 5.356], [-1.537, 6.215, 5.351], [-1.537, 0.891, 5.358], [-0.004, 3.553, 5.359], [1.538, 6.216, 5.354], [-6.152, 3.547, 7.242], [3.076, 3.552, 7.232], [1.54, 6.217, 7.247], [-1.537, 6.213, 7.242], [-1.538, 0.895, 7.254], [-3.076, 3.546, 7.25], [-0.006, 3.554, 7.256], [1.538, 2.66, 7.844], [3.078, 5.329, 7.861], [-3.079, 5.321, 7.842], [-1.539, 7.988, 7.86], [-4.616, 2.662, 7.883], [0.007, 5.335, 7.874], [-1.542, 2.668, 7.903], [1.559, 2.674, 9.734], [3.082, 5.3, 9.762], [-1.541, 7.992, 9.757], [-4.625, 2.659, 9.793], [-3.114, 5.327, 9.732], [0.006, 5.339, 9.779], [-1.545, 2.668, 9.833], [-6.181, 3.557, 10.37], [-1.521, 0.882, 10.384], [-1.555, 6.195, 10.332], [1.552, 6.215, 10.41], [-3.096, 3.561, 10.413], [3.072, 3.545, 10.381], [0.012, 3.567, 10.358], [-6.056, 3.824, 12.372], [-1.644, 0.615, 12.381], [-2.06, 6.155, 12.233], [1.972, 6.035, 12.39], [-3.533, 3.772, 12.389], [0.55, 3.643, 12.255], [3.085, 3.559, 12.644], [0.015, 0.882, 14.739], [-0.562, 3.547, 14.456], [-0.962, 6.209, 14.424], [1.527, 5.384, 14.867], [-3.056, 4.39, 14.877], [-5.158, 2.628, 14.849], [-2.534, 1.811, 14.828], [2.047, 2.705, 14.838], [4.131, 4.401, 14.835], [5.168, 5.336, 17.125], [0.504, 4.448, 17.073], [-4.059, 3.58, 17.144], [0.997, 1.757, 17.124], [2.542, 6.199, 17.133], [-2.022, 5.323, 17.075], [3.086, 3.55, 17.164], [-1.518, 2.624, 17.163], [-0.0, 7.141, 17.21], [-2.526, 1.798, 19.468], [-1.035, 6.218, 19.512], [2.082, 2.684, 19.484], [-0.539, 3.537, 19.474], [-5.148, 2.651, 19.473], [4.12, 4.425, 19.533], [1.545, 5.315, 19.454], [-3.062, 4.417, 19.442], [-0.016, 0.921, 19.485]]}}, {"contact_face": "(110)", "contact_strains_percent": [-1.8, -2.3], "area_angstrom2": 73.7, "formula": "C81Ge47Si81W21", "electron_barrier_eV": 1.76, "hole_barrier_eV": 1.38, "interface_energy_J_per_m2": 2.13, "rough_electron_barrier_at_the_opposite_face_eV": 1.91, "k_mesh": [4, 4, 1], "largest_force_eV_per_angstrom": 0.073, "relaxation_settled": true, "thickest_mixed_layer_angstrom": 0.0, "contact_atoms": 68, "contact_atoms_over_3.6_angstrom_from_the_semiconductors": 47, "structure_from_the_learned_potential": {"lattice_angstrom": [[9.227, 0.0, 0.0], [4.614, 7.991, 0.0], [2.979, 2.77, 36.989]], "species": ["Ge", "Ge", "Ge", "Ge", "Ge", "Ge", "Ge", "Ge", "W", "W", "W", "W", "W", "W", "Ge", "Ge", "Ge", "Ge", "W", "W", "Ge", "Ge", "Ge", "Ge", "Si", "Si", "Si", "Si", "Si", "Si", "Si", "Si", "Si", "C", "C", "C", "C", "C", "C", "C", "C", "C", "Si", "Si", "Si", "Si", "Si", "Si", "Si", "Si", "Si", "C", "C", "C", "C", "C", "C", "C", "C", "C", "Si", "Si", "Si", "Si", "Si", "Si", "Si", "Si", "Si", "C", "C", "C", "C", "C", "C", "C", "C", "C", "Si", "Si", "Si", "Si", "Si", "Si", "Si", "Si", "Si", "C", "C", "C", "C", "C", "C", "C", "C", "C", "Si", "Si", "Si", "Si", "Si", "Si", "Si", "Si", "Si", "C", "C", "C", "C", "C", "C", "C", "C", "C", "Si", "Si", "Si", "Si", "Si", "Si", "Si", "Si", "Si", "C", "C", "C", "C", "C", "C", "C", "C", "C", "Si", "Si", "Si", "Si", "Si", "Si", "Si", "Si", "Si", "C", "C", "C", "C", "C", "C", "C", "C", "C", "Si", "Si", "Si", "Si", "Si", "Si", "Si", "Si", "Si", "C", "C", "C", "C", "C", "C", "C", "C", "C", "Si", "Si", "Si", "Si", "Si", "Si", "Si", "Si", "Si", "C", "C", "C", "C", "C", "C", "C", "C", "C", "Ge", "Ge", "Ge", "Ge", "Ge", "Ge", "Ge", "Ge", "W", "W", "W", "Ge", "W", "Ge", "W", "Ge", "Ge", "Ge", "Ge", "Ge", "Ge", "Ge", "Ge", "Ge", "Ge", "Ge", "Ge", "Ge", "W", "W", "W", "W", "Ge", "Ge", "Ge", "Ge", "Ge", "Ge", "Ge", "Ge", "W", "W", "W", "W"], "cartesian_positions_angstrom": [[11.1, 6.009, -15.301], [4.183, 4.675, -15.301], [1.862, 0.687, -15.211], [8.812, 2.002, -15.204], [4.197, 1.988, -15.231], [6.508, 6.011, -15.226], [6.482, 0.698, -15.221], [8.768, 4.677, -15.225], [11.098, 3.338, -15.295], [13.411, 7.344, -15.312], [6.502, 3.334, -15.231], [8.782, 7.347, -15.221], [12.262, 5.341, -13.102], [9.944, 1.346, -12.941], [3.014, 2.686, -12.935], [5.318, 6.682, -12.938], [7.666, -0.013, -12.919], [9.984, 4.003, -12.912], [7.635, 5.333, -12.901], [5.343, 1.353, -12.9], [5.331, 4.012, -12.915], [9.936, 6.68, -12.905], [7.64, 2.678, -12.707], [3.03, 0.012, -12.626], [3.076, 5.329, -10.562], [1.506, 2.605, -10.448], [0.039, 0.064, -10.451], [6.253, 5.324, -10.434], [4.668, 2.586, -10.428], [6.091, 0.081, -10.433], [9.127, 5.346, -10.432], [7.681, 2.67, -10.325], [7.7, 7.988, -10.222], [4.646, 6.225, -9.884], [3.085, 3.524, -9.879], [10.737, 6.234, -9.884], [9.23, 3.56, -9.788], [7.686, 0.884, -9.786], [6.152, 3.554, -9.755], [1.544, 0.888, -9.691], [7.688, 6.227, -9.647], [4.606, 0.888, -9.648], [4.623, 6.222, -7.946], [3.078, 3.546, -7.942], [10.755, 6.225, -7.944], [9.23, 3.559, -7.884], [7.688, 0.886, -7.884], [6.15, 3.556, -7.869], [1.537, 0.892, -7.822], [7.689, 6.217, -7.798], [4.615, 0.891, -7.797], [12.302, 7.094, -7.297], [10.774, 4.449, -7.296], [4.603, 4.449, -7.288], [9.219, 1.784, -7.249], [6.137, 7.102, -7.231], [3.072, 1.793, -7.23], [7.691, 4.432, -7.233], [6.161, 1.782, -7.233], [9.239, 7.099, -7.222], [6.158, 1.78, -5.344], [7.691, 4.435, -5.344], [9.236, 7.101, -5.339], [9.224, 1.78, -5.352], [10.77, 4.445, -5.378], [12.304, 7.1, -5.379], [3.074, 1.787, -5.343], [4.608, 4.445, -5.375], [6.143, 7.103, -5.344], [7.691, 0.883, -4.724], [9.234, 3.555, -4.723], [10.772, 6.213, -4.724], [1.536, 0.891, -4.718], [3.075, 3.56, -4.725], [4.607, 6.215, -4.724], [4.615, 0.891, -4.717], [6.146, 3.556, -4.722], [7.689, 6.215, -4.717], [7.69, 0.888, -2.832], [9.227, 3.552, -2.832], [10.765, 6.215, -2.832], [1.538, 0.888, -2.832], [3.076, 3.552, -2.832], [4.614, 6.215, -2.832], [4.614, 0.888, -2.832], [6.152, 3.552, -2.832], [7.69, 6.215, -2.832], [0.0, 0.0, -2.209], [1.538, 2.664, -2.209], [3.076, 5.327, -2.209], [3.076, 0.0, -2.209], [4.614, 2.664, -2.209], [6.152, 5.327, -2.209], [6.152, 0.0, -2.209], [7.69, 2.664, -2.209], [9.227, 5.327, -2.209], [0.0, 0.0, -0.315], [1.538, 2.664, -0.315], [3.076, 5.327, -0.315], [3.076, 0.0, -0.315], [4.614, 2.664, -0.315], [6.152, 5.327, -0.315], [6.152, 0.0, -0.315], [7.69, 2.664, -0.315], [9.227, 5.327, -0.315], [7.69, 0.888, 0.315], [9.227, 3.552, 0.315], [10.765, 6.215, 0.315], [1.538, 0.888, 0.315], [3.076, 3.552, 0.315], [4.614, 6.215, 0.315], [4.614, 0.888, 0.315], [6.152, 3.552, 0.315], [7.69, 6.215, 0.315], [7.69, 0.888, 2.203], [9.227, 3.552, 2.203], [10.765, 6.215, 2.203], [1.538, 0.888, 2.203], [3.076, 3.552, 2.203], [4.614, 6.215, 2.203], [4.614, 0.888, 2.203], [6.152, 3.552, 2.203], [7.69, 6.215, 2.203], [6.152, 1.776, 2.826], [7.69, 4.44, 2.826], [9.227, 7.103, 2.826], [9.227, 1.776, 2.826], [10.765, 4.44, 2.826], [12.303, 7.103, 2.826], [3.076, 1.776, 2.826], [4.614, 4.44, 2.826], [6.152, 7.103, 2.826], [6.149, 1.774, 4.723], [7.69, 4.439, 4.726], [9.226, 7.103, 4.722], [9.228, 1.775, 4.726], [10.763, 4.44, 4.722], [12.301, 7.103, 4.721], [3.074, 1.775, 4.721], [4.613, 4.437, 4.72], [6.154, 7.103, 4.724], [7.687, 0.888, 5.352], [9.228, 3.55, 5.36], [10.762, 6.215, 5.353], [1.541, 0.886, 5.361], [3.072, 3.55, 5.349], [4.613, 6.214, 5.342], [4.608, 0.886, 5.355], [6.152, 3.548, 5.353], [7.693, 6.217, 5.36], [3.07, 3.551, 7.237], [4.615, 6.213, 7.228], [7.688, 0.889, 7.241], [10.759, 6.212, 7.244], [4.602, 0.885, 7.247], [9.229, 3.547, 7.254], [1.543, 0.88, 7.256], [6.155, 3.547, 7.245], [7.698, 6.215, 7.256], [12.303, 5.329, 7.848], [4.611, 7.986, 7.85], [6.142, 0.003, 7.856], [6.155, 5.33, 7.84], [1.541, 2.657, 7.877], [4.604, 2.662, 7.859], [7.695, 2.658, 7.877], [9.231, 5.319, 7.893], [3.078, -0.006, 7.917], [3.094, 5.345, 9.743], [1.545, 2.652, 9.776], [4.61, 7.959, 9.744], [6.132, 0.011, 9.749], [4.606, 2.668, 9.752], [6.147, 5.33, 9.729], [7.696, 2.658, 9.791], [9.237, 5.312, 9.811], [7.701, 7.979, 9.854], [6.158, 3.554, 10.3], [10.762, 6.241, 10.353], [7.67, 0.873, 10.347], [3.072, 3.567, 10.376], [9.239, 3.533, 10.416], [1.527, 0.871, 10.396], [4.627, 6.203, 10.374], [4.625, 0.904, 10.429], [7.703, 6.18, 10.409], [11.132, 6.314, 12.327], [7.801, 0.514, 12.322], [5.762, 3.701, 12.265], [2.863, 3.973, 12.385], [1.085, 0.82, 12.373], [9.504, 3.354, 12.433], [4.811, 1.285, 12.465], [7.312, 5.94, 12.4], [4.708, 6.13, 12.573], [10.668, 8.102, 14.5], [8.2, 4.174, 14.575], [2.999, 1.851, 14.425], [5.976, 8.016, 14.808], [8.37, 6.975, 14.508], [3.746, 4.189, 14.846], [8.546, 1.643, 14.662], [10.553, 5.159, 14.679], [5.942, 2.698, 14.705], [12.865, 6.807, 14.785], [5.972, 5.448, 14.794], [11.779, 4.763, 17.036], [7.207, 4.764, 17.051], [9.493, 0.787, 17.021], [4.845, 0.787, 16.845], [4.852, 3.446, 17.062], [9.494, 3.432, 16.834], [7.178, 7.441, 17.013], [11.723, 7.477, 17.036], [7.166, 2.118, 17.021], [2.564, 2.105, 17.091], [9.469, 6.113, 17.001], [4.846, 6.122, 17.102], [10.629, 2.782, 19.354], [6.025, 2.765, 19.386], [12.932, 6.775, 19.391], [8.351, 6.768, 19.372], [3.691, 1.457, 19.351], [8.284, 1.479, 19.38], [5.995, 5.456, 19.392], [10.594, 5.455, 19.371], [10.618, 8.112, 19.388], [6.003, 8.107, 19.374], [8.316, 4.115, 19.382], [3.701, 4.122, 19.397]]}, "structure_relaxed_in_r2scan": {"lattice_angstrom": [[9.227, 0.0, 0.0], [4.614, 7.991, 0.0], [2.945, 2.788, 37.016]], "species": ["Ge", "Ge", "Ge", "Ge", "Ge", "Ge", "Ge", "Ge", "W", "W", "W", "W", "W", "W", "Ge", "Ge", "Ge", "Ge", "W", "W", "Ge", "Ge", "Ge", "Ge", "Si", "Si", "Si", "Si", "Si", "Si", "Si", "Si", "Si", "C", "C", "C", "C", "C", "C", "C", "C", "C", "Si", "Si", "Si", "Si", "Si", "Si", "Si", "Si", "Si", "C", "C", "C", "C", "C", "C", "C", "C", "C", "Si", "Si", "Si", "Si", "Si", "Si", "Si", "Si", "Si", "C", "C", "C", "C", "C", "C", "C", "C", "C", "Si", "Si", "Si", "Si", "Si", "Si", "Si", "Si", "Si", "C", "C", "C", "C", "C", "C", "C", "C", "C", "Si", "Si", "Si", "Si", "Si", "Si", "Si", "Si", "Si", "C", "C", "C", "C", "C", "C", "C", "C", "C", "Si", "Si", "Si", "Si", "Si", "Si", "Si", "Si", "Si", "C", "C", "C", "C", "C", "C", "C", "C", "C", "Si", "Si", "Si", "Si", "Si", "Si", "Si", "Si", "Si", "C", "C", "C", "C", "C", "C", "C", "C", "C", "Si", "Si", "Si", "Si", "Si", "Si", "Si", "Si", "Si", "C", "C", "C", "C", "C", "C", "C", "C", "C", "Si", "Si", "Si", "Si", "Si", "Si", "Si", "Si", "Si", "C", "C", "C", "C", "C", "C", "C", "C", "C", "Ge", "Ge", "Ge", "Ge", "Ge", "Ge", "Ge", "Ge", "W", "W", "W", "Ge", "W", "Ge", "W", "Ge", "Ge", "Ge", "Ge", "Ge", "Ge", "Ge", "Ge", "Ge", "Ge", "Ge", "Ge", "Ge", "W", "W", "W", "W", "Ge", "Ge", "Ge", "Ge", "Ge", "Ge", "Ge", "Ge", "W", "W", "W", "W"], "cartesian_positions_angstrom": [[11.131, 5.999, -15.326], [4.223, 4.662, -15.316], [1.902, 0.673, -15.219], [8.841, 1.994, -15.211], [4.233, 1.98, -15.256], [6.539, 5.992, -15.254], [6.515, 0.684, -15.245], [8.804, 4.67, -15.248], [11.132, 3.33, -15.346], [13.444, 7.332, -15.373], [6.528, 3.324, -15.316], [8.823, 7.336, -15.324], [12.289, 5.333, -13.144], [9.976, 1.337, -12.974], [3.054, 2.678, -12.927], [5.358, 6.665, -12.928], [7.692, -0.038, -12.891], [10.025, 4.009, -12.886], [7.675, 5.321, -12.943], [5.38, 1.344, -12.939], [5.377, 3.992, -12.905], [9.933, 6.695, -12.929], [7.678, 2.664, -12.676], [3.062, 0.012, -12.576], [3.068, 5.33, -10.589], [1.488, 2.603, -10.448], [0.026, 0.073, -10.448], [6.251, 5.32, -10.437], [4.669, 2.58, -10.435], [6.082, 0.09, -10.449], [9.112, 5.341, -10.452], [7.682, 2.667, -10.295], [7.683, 7.995, -10.195], [4.637, 6.226, -9.891], [3.078, 3.525, -9.89], [10.73, 6.234, -9.901], [9.224, 3.562, -9.77], [7.678, 0.885, -9.768], [6.149, 3.553, -9.745], [1.529, 0.892, -9.671], [7.682, 6.232, -9.64], [4.596, 0.885, -9.638], [4.622, 6.22, -7.947], [3.076, 3.542, -7.946], [10.751, 6.223, -7.954], [9.228, 3.559, -7.875], [7.683, 0.883, -7.874], [6.146, 3.555, -7.863], [1.529, 0.893, -7.807], [7.686, 6.218, -7.794], [4.61, 0.889, -7.793], [12.3, 7.091, -7.296], [10.775, 4.448, -7.296], [4.602, 4.447, -7.288], [9.213, 1.784, -7.235], [6.134, 7.101, -7.222], [3.069, 1.792, -7.222], [7.688, 4.433, -7.228], [6.157, 1.781, -7.227], [9.239, 7.096, -7.218], [6.155, 1.779, -5.342], [7.689, 4.435, -5.342], [9.236, 7.099, -5.338], [9.221, 1.78, -5.345], [10.771, 4.445, -5.377], [12.301, 7.096, -5.377], [3.072, 1.787, -5.34], [4.606, 4.444, -5.373], [6.14, 7.101, -5.34], [7.689, 0.881, -4.722], [9.233, 3.556, -4.722], [10.77, 6.212, -4.723], [1.534, 0.89, -4.716], [3.074, 3.56, -4.724], [4.606, 6.213, -4.724], [4.613, 0.89, -4.716], [6.145, 3.556, -4.721], [7.688, 6.215, -4.716], [7.69, 0.888, -2.832], [9.227, 3.552, -2.832], [10.765, 6.215, -2.832], [1.538, 0.888, -2.832], [3.076, 3.552, -2.832], [4.614, 6.215, -2.832], [4.614, 0.888, -2.832], [6.152, 3.552, -2.832], [7.69, 6.215, -2.832], [0.0, 0.0, -2.209], [1.538, 2.664, -2.209], [3.076, 5.327, -2.209], [3.076, 0.0, -2.209], [4.614, 2.664, -2.209], [6.152, 5.327, -2.209], [6.152, 0.0, -2.209], [7.69, 2.664, -2.209], [9.227, 5.327, -2.209], [0.0, 0.0, -0.315], [1.538, 2.664, -0.315], [3.076, 5.327, -0.315], [3.076, 0.0, -0.315], [4.614, 2.664, -0.315], [6.152, 5.327, -0.315], [6.152, 0.0, -0.315], [7.69, 2.664, -0.315], [9.227, 5.327, -0.315], [7.69, 0.888, 0.315], [9.227, 3.552, 0.315], [10.765, 6.215, 0.315], [1.538, 0.888, 0.315], [3.076, 3.552, 0.315], [4.614, 6.215, 0.315], [4.614, 0.888, 0.315], [6.152, 3.552, 0.315], [7.69, 6.215, 0.315], [7.69, 0.888, 2.203], [9.227, 3.552, 2.203], [10.765, 6.215, 2.203], [1.538, 0.888, 2.203], [3.076, 3.552, 2.203], [4.614, 6.215, 2.203], [4.614, 0.888, 2.203], [6.152, 3.552, 2.203], [7.69, 6.215, 2.203], [6.152, 1.776, 2.826], [7.69, 4.44, 2.826], [9.227, 7.103, 2.826], [9.227, 1.776, 2.826], [10.765, 4.44, 2.826], [12.303, 7.103, 2.826], [3.076, 1.776, 2.826], [4.614, 4.44, 2.826], [6.152, 7.103, 2.826], [6.149, 1.775, 4.721], [7.691, 4.44, 4.725], [9.226, 7.104, 4.719], [9.229, 1.774, 4.724], [10.764, 4.44, 4.719], [12.302, 7.103, 4.718], [3.074, 1.775, 4.719], [4.614, 4.438, 4.719], [6.155, 7.103, 4.721], [7.688, 0.887, 5.348], [9.23, 3.551, 5.356], [10.762, 6.216, 5.35], [1.542, 0.885, 5.361], [3.074, 3.55, 5.349], [4.614, 6.214, 5.342], [4.607, 0.888, 5.356], [6.151, 3.549, 5.355], [7.694, 6.219, 5.359], [3.072, 3.552, 7.234], [4.616, 6.215, 7.224], [7.688, 0.89, 7.234], [10.758, 6.216, 7.237], [4.601, 0.887, 7.245], [9.23, 3.548, 7.246], [1.544, 0.88, 7.254], [6.157, 3.549, 7.244], [7.698, 6.217, 7.251], [12.301, 5.331, 7.844], [4.61, 7.988, 7.85], [6.14, 0.007, 7.846], [6.158, 5.332, 7.842], [1.544, 2.658, 7.873], [4.604, 2.664, 7.864], [7.698, 2.658, 7.867], [9.23, 5.321, 7.881], [3.078, -0.006, 7.919], [3.103, 5.352, 9.733], [1.546, 2.656, 9.769], [4.611, 7.948, 9.737], [6.131, 0.013, 9.732], [4.61, 2.67, 9.759], [6.144, 5.332, 9.728], [7.7, 2.654, 9.772], [9.239, 5.317, 9.79], [7.695, 7.976, 9.855], [6.17, 3.552, 10.299], [10.765, 6.246, 10.335], [7.67, 0.868, 10.336], [3.076, 3.574, 10.386], [9.239, 3.539, 10.396], [1.523, 0.872, 10.4], [4.634, 6.199, 10.385], [4.622, 0.902, 10.435], [7.708, 6.177, 10.418], [11.114, 6.309, 12.29], [7.814, 0.498, 12.289], [5.826, 3.676, 12.252], [2.863, 4.022, 12.361], [1.063, 0.861, 12.349], [9.506, 3.395, 12.376], [4.815, 1.258, 12.445], [7.282, 5.89, 12.372], [4.705, 6.108, 12.598], [10.671, 8.062, 14.474], [8.193, 4.176, 14.504], [2.994, 1.867, 14.288], [5.974, 8.004, 14.773], [8.372, 6.965, 14.554], [3.746, 4.196, 14.822], [8.522, 1.65, 14.652], [10.545, 5.152, 14.678], [5.928, 2.658, 14.68], [12.873, 6.808, 14.786], [5.974, 5.444, 14.777], [11.772, 4.763, 17.024], [7.192, 4.762, 17.033], [9.487, 0.792, 16.998], [4.842, 0.788, 16.802], [4.85, 3.451, 17.043], [9.477, 3.442, 16.827], [7.165, 7.45, 17.001], [11.72, 7.474, 17.028], [7.165, 2.12, 17.025], [2.559, 2.112, 17.046], [9.458, 6.112, 16.998], [4.834, 6.129, 17.076], [10.63, 2.783, 19.342], [6.015, 2.767, 19.378], [12.925, 6.783, 19.394], [8.345, 6.775, 19.358], [3.691, 1.462, 19.327], [8.292, 1.48, 19.366], [5.998, 5.458, 19.399], [10.599, 5.455, 19.378], [10.613, 8.116, 19.362], [6.002, 8.113, 19.342], [8.318, 4.119, 19.349], [3.7, 4.129, 19.363]]}}], "run_times": ["structure search with the learned potential PET-MAD, 2 runs (176 to 230 atoms): 903 to 945 s each on 16 vCPUs (AMD EPYC).", "r²SCAN relaxation in our DFT code, 2 runs (176 to 230 atoms): 290 to 889 s each on 16 vCPUs (AMD EPYC, Intel Xeon).", "r²SCAN single point in our DFT code (176 atoms): 615 s on 16 vCPUs (Intel Xeon).", "r²SCAN single point in our DFT code (230 atoms): 337 s on 16 vCPUs (AMD EPYC)."]}